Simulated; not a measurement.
{"formula": "Sr3Cu9Si2", "space_group": "Immm", "property": "electric field gradients and quadrupole couplings", "method": {"name": "r²SCAN", "program": "dft", "known_error": "In our tests on 74 crystals, 83 quadrupole couplings of various elements lay typically 10% from the measured ones, and within 25% four times in five, though small ones can be far off."}, "notes": ["The gradients are for atoms at rest. Vzz is the tensor's principal value of largest size. A coupling is the size of eQVzz/h, for the isotope's tabulated quadrupole moment Q (Stone, IAEA, INDC(NDS)-0833, 2021). A site's number counts its element's sites in the structure's order."], "caution": "Some of these results are doubtful; see the notes after them.", "values": {"sites": {"Sr1": {"Vzz_1e21_V_per_m2": -9.62, "asymmetry": 0.87, "isotope": "87Sr", "quadrupole_coupling_size_MHz": 71.0, "highest_NQR_line_MHz": 11.1}, "Sr2": {"Vzz_1e21_V_per_m2": 8.28, "asymmetry": 0.31, "isotope": "87Sr", "quadrupole_coupling_size_MHz": 61.1, "highest_NQR_line_MHz": 10.1}, "Cu1": {"Vzz_1e21_V_per_m2": -5.01, "asymmetry": 0.31, "Vzz_axis": "along b", "isotope": "63Cu", "quadrupole_coupling_size_MHz": 26.6, "highest_NQR_line_MHz": 13.5}, "Cu2": {"Vzz_1e21_V_per_m2": 5.53, "asymmetry": 0.21, "Vzz_axis": "at 80° to its shortest bond (to Si)", "isotope": "63Cu", "quadrupole_coupling_size_MHz": 29.4, "highest_NQR_line_MHz": 14.8}, "Cu3": {"Vzz_1e21_V_per_m2": 6.66, "asymmetry": 0.06, "Vzz_axis": "along b", "isotope": "63Cu", "quadrupole_coupling_size_MHz": 35.4, "highest_NQR_line_MHz": 17.7}, "Si": {"Vzz_1e21_V_per_m2": 3.59, "asymmetry": 0.28}}}, "structure": {"cell": {"a": 4.144, "b": 10.191, "c": 12.073}, "sites": [["Sr", "2a", 0, 0, 0], ["Sr", "4i", 0, 0, 0.3059], ["Cu", "2d", 0.5, 0, 0.5], ["Cu", "8l", 0, 0.2878, 0.1024], ["Cu", "8l", 0, 0.291, 0.3069], ["Si", "4h", 0, 0.2387, 0.5]], "relaxed_in": "r²SCAN", "starting_structure": "a calculated one from the Alexandria database"}, "ground_state": {"method": "r²SCAN", "program": "dft", "energy_above_hull_meV_per_atom": 86, "magnetic_order": "none"}, "notes_on_the_results": {"notes": ["By Löwdin's projections, Cu1's d orbitals hold 9.79 electrons, and dxy + dx²−y² − (dxz + dyz)/2 − dz² is +0.01, with z along the axis of Vzz; Cu2's d orbitals hold 9.74 electrons, and dxy + dx²−y² − (dxz + dyz)/2 − dz² is −0.02, with z along the axis of Vzz; Cu3's d orbitals hold 9.76 electrons, and dxy + dx²−y² − (dxz + dyz)/2 − dz² is −0.04, with z along the axis of Vzz. These counts move charge from anions to cations, so they compare only between sites with like neighbours, and to about 0.03 electron. A positive imbalance makes Vzz more positive, but uneven p orbitals, which aren't counted, often outweigh it.", "At Sr1, Sr2 and Si, a coarser mesh of k-points may change the gradient by up to a quarter, or by 0.04 × 10²¹ V/m² where it is small.", "Where the asymmetry is near 1, Vzz's sign and axis say little."]}, "run_times": {"this_property": ["r²SCAN single point with electric field gradients, 2 runs (14 atoms): 19 s (375 k-points) and 46 s (768 k-points) on 16 vCPUs (Intel Xeon).", "r²SCAN single point (14 atoms, 375 k-points): 20 s on 16 vCPUs (AMD EPYC).", "Together these used 23 vCPU-minutes."]}}